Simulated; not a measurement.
{"material": "amorphous SiO₂/largely crystalline HfO₂ with an oxide layer of 50% Sm and 50% Te", "family": "dipole layers between amorphous silica and largely crystalline hafnia", "design": {"dopant": "Sm", "codopant": "Te", "share": 50}, "added_cations_1e14_per_cm2": {"Sm": 3.63, "Te": 3.63}, "method": "Learned potentials made this structure. NEP89 quenched the two films, and PET-MAD relaxed them, and then, with every mass set to 25 u, melted the middle of the stack at 5000 K, held it at 3200 K for 4.5 ps, cooled it to 1400 K in 9 ps and then to 100 K, and relaxed it. r²SCAN in our DFT code at 500 eV (PAW, Γ point, dipole correction) then relaxed it for up to 12 steps, towards 0.12 eV/Å. Atoms tagged 0 stayed where the potentials put them, and those tagged 2 moved as one body. The undoped stacks' and crystalline oxides' values were calculated beforehand in our DFT code, with the same PAW files. A threshold shift is the vacuum step of a blank, which is the same stack with a layer of HfO₂, less this stack's. The learned potential is poor for open 4f shells, so it melted Y in place of Sm, and only the DFT relaxation tells the two apart. There Sm is trivalent, with its 4f electrons held in the core, so their levels are left out of the gap.", "check_against_measurements": "This method missed its check: for six elements, differences between mean shifts were 0.32 V off, where 0.25 was allowed and predicting no change gives 0.44. That supports a large change's direction, and not its size. The other quantities are unchecked. No measured shift was compared for Sm. No measured shift was compared for Te.", "limits": "There is no silicon channel, gate metal or fixed charge, and the layer was put at the interface by hand. The potentials have no explicit long-range electrostatics. PET-MAD's energies favour large dipoles more than r²SCAN's do, so it probably exaggerates differences between layers. The slab's free faces can set its gap. The melt's height is fixed by an assumed volume for each oxide, which the added thickness mostly repeats.", "note": "This is one small glass. Its step scatters from glass to glass by 0.6 to 1.2 V, depending on the layer, so only the mean of many is a prediction. A state's shares are as our DFT code divides it among the atoms, and another division would give other shares.", "caution": "Some of these results are doubtful; see the notes after them.", "zero_of_the_shifts": "The blank only adds HfO₂ to HfO₂, which should shift nothing, yet its vacuum step lies 0.26 ± 0.05 V from that of the stack with no layer, for an unknown cause. So the zero of these shifts is unsure by about that much, and those from the blank were mostly more negative than the measured ones.", "threshold_shift_of_all_cells_V": {"mean": -0.492, "standard_error": 0.078, "cells": 128, "mean_from_the_stack_with_no_layer": -0.228}, "r2SCAN": {"vacuum_step_hafnia_less_silica_eV": -1.216, "slab_gap_eV": 3.29, "highest_filled_state_shares": {"Si": 0.03, "O": 0.94, "Hf": 0.01, "Sm": 0.01, "Te": 0.01}, "lowest_empty_state_shares": {"Si": 0.02, "O": 0.45, "Hf": 0.01, "Sm": 0.02, "Te": 0.5}, "threshold_shift_V": -0.188, "largest_force_left_eV_per_angstrom": 0.068, "dopants": {"Sm": {"effective_coordination_number": 5.88, "oxygen_bond_angstrom": 2.341, "share_of_its_oxygens_on_Si": 0.3, "share_of_its_oxygens_on_Hf": 0.65}, "Te": {"effective_coordination_number": 3.42, "oxygen_bond_angstrom": 1.947, "share_of_its_oxygens_on_Si": 0.43, "share_of_its_oxygens_on_Hf": 0.43}}, "Si_O_Si_bridges": 41, "oxygens_on_one_Si": 14, "O_O_bonds": 0}, "structure_from_the_learned_potentials": {"cell_angstrom": [10.5, 10.5, 30.0], "elements": "Si O Si O O Si Si O Si O O O O Si O Si O O O O Si O Si O O Si Si Si O O O O Si O O Si O O O Si O O O Si O Si O O O O O O O Si Si O O O O O O O Si Si Si O Si O O Si O O O Hf O O O Hf Hf O Hf O O O O O O O O O O Hf O O O Hf O O O Hf O O O O O Hf O O O Hf O Hf O Hf Hf O Hf O O O O O Hf Hf O Hf Hf O O O Hf O Hf Hf O O Hf O O O Hf O Hf Hf O O Sm O O O O O Te O Sm O Te O O O O Sm Te Sm O Te", "tags": "0000110001101111111110100001111010101101010011010100110011100000000011001221112122121221222111111121221122212212212212111222111122122112212221111111111111111111111111", "positions_angstrom": [[4.75, 7.036, 8.832], [2.42, 5.132, 6.086], [0.911, 1.338, 6.351], [9.968, 1.146, 5.582], [4.926, 0.698, 15.756], [7.143, 5.516, 9.521], [4.015, 5.354, 6.463], [6.361, 6.863, 9.042], [9.177, 10.267, 6.015], [10.116, 7.564, 9.886], [2.115, 1.004, 10.586], [8.077, 5.046, 8.184], [2.472, 7.107, 12.012], [0.675, 0.966, 11.271], [6.202, 4.626, 10.426], [9.8, 6.249, 10.763], [2.669, 4.714, 10.671], [10.147, 6.468, 12.324], [4.368, 0.681, 9.269], [1.912, 8.764, 9.919], [1.622, 4.895, 9.467], [4.184, 5.686, 8.072], [3.046, 8.247, 10.985], [8.884, 2.545, 8.296], [4.571, 6.675, 5.675], [6.017, 2.934, 6.438], [1.333, 4.062, 6.679], [3.662, 0.61, 10.719], [0.11, 5.937, 14.921], [8.459, 4.771, 16.492], [6.342, 0.404, 12.892], [9.097, 10.41, 7.655], [9.676, 5.71, 13.681], [2.568, 8.235, 5.694], [6.99, 2.786, 12.024], [8.727, 3.839, 7.323], [9.133, 4.194, 13.163], [6.758, 1.059, 10.168], [7.56, 3.459, 6.234], [8.916, 7.597, 17.89], [10.188, 4.301, 6.686], [1.872, 4.697, 13.175], [1.618, 2.688, 5.845], [0.97, 7.788, 9.047], [1.775, 6.398, 8.916], [6.164, 1.436, 11.673], [4.386, 8.223, 7.771], [8.767, 1.538, 13.1], [6.209, 0.022, 7.69], [9.957, 0.808, 10.121], [0.701, 8.116, 7.512], [10.209, 9.089, 5.494], [0.105, 4.938, 10.15], [2.845, 5.497, 12.09], [6.171, 10.5, 6.06], [0.667, 1.459, 7.95], [8.232, 5.962, 10.702], [4.286, 5.186, 12.735], [4.196, 7.375, 10.276], [5.818, 1.536, 5.599], [7.659, 10.104, 5.484], [1.819, 3.884, 8.201], [4.148, 8.184, 6.149], [5.887, 1.155, 8.8], [1.2, 8.951, 6.208], [4.926, 4.071, 6.046], [9.696, 1.158, 8.541], [5.078, 9.391, 5.559], [6.118, 5.726, 15.617], [7.695, 5.963, 15.727], [1.77, 10.483, 6.22], [5.759, 2.565, 8.009], [3.626, 9.68, 19.069], [4.285, 2.502, 24.091], [0.285, 9.506, 22.503], [3.274, 5.909, 15.182], [4.16, 2.83, 19.312], [3.007, 1.104, 19.496], [6.951, 7.752, 22.988], [0.429, 10.459, 12.506], [4.288, 6.001, 24.09], [3.142, 0.753, 24.513], [8.11, 0.876, 15.593], [5.584, 7.751, 24.461], [9.403, 4.054, 20.078], [0.287, 6.004, 22.503], [5.536, 9.505, 22.504], [1.165, 5.612, 18.678], [0.332, 4.252, 24.458], [8.061, 2.502, 22.699], [8.063, 6.003, 22.698], [2.844, 4.48, 19.253], [5.266, 7.602, 19.01], [8.936, 6.301, 18.902], [6.673, 4.201, 20.858], [5.132, 6.491, 17.203], [6.021, 10.293, 18.265], [2.381, 0.672, 17.45], [8.392, 4.253, 24.51], [8.182, 4.188, 18.382], [5.533, 2.504, 22.504], [3.143, 7.754, 24.512], [9.584, 0.834, 19.836], [6.886, 7.907, 20.909], [0.282, 2.502, 22.5], [9.537, 2.502, 24.087], [3.141, 4.253, 24.515], [1.447, 4.297, 20.886], [5.583, 4.252, 24.46], [9.54, 9.502, 24.091], [1.601, 0.946, 20.863], [9.536, 6.002, 24.088], [0.335, 0.754, 24.46], [0.13, 2.432, 20.324], [1.7, 4.253, 22.987], [2.813, 9.504, 22.701], [4.335, 9.845, 17.054], [5.536, 6.002, 22.503], [10.443, 7.824, 17.29], [4.948, 8.218, 16.295], [6.999, 0.553, 20.81], [8.394, 0.755, 24.515], [4.287, 9.503, 24.089], [6.95, 0.753, 22.989], [4.035, 5.482, 20.378], [5.541, 9.512, 20.058], [5.874, 6.096, 20.297], [1.558, 2.655, 18.844], [2.81, 2.504, 22.702], [2.814, 6.002, 22.701], [5.916, 2.331, 20.323], [5.583, 0.754, 24.462], [1.7, 0.752, 22.986], [0.034, 5.844, 20.276], [0.23, 7.782, 20.539], [8.062, 9.503, 22.707], [1.702, 7.753, 22.986], [3.501, 5.494, 17.659], [8.393, 7.75, 24.514], [0.334, 7.754, 24.459], [6.949, 4.253, 22.986], [0.452, 1.667, 14.876], [6.377, 1.374, 14.647], [0.828, 2.116, 16.858], [7.933, 7.333, 16.624], [10.41, 0.101, 16.982], [9.242, 9.361, 20.716], [4.562, 0.768, 20.692], [6.427, 5.322, 18.444], [9.621, 2.645, 17.705], [2.324, 8.607, 16.706], [5.953, 3.217, 14.338], [1.105, 9.406, 17.891], [1.777, 3.773, 16.059], [1.522, 6.243, 16.53], [4.544, 1.673, 11.587], [9.098, 2.924, 11.746], [7.105, 2.501, 18.677], [8.562, 8.987, 18.631], [0.486, 2.485, 11.85], [8.13, 6.17, 14.138], [8.232, 0.691, 17.89], [9.805, 0.356, 14.208], [6.358, 4.742, 12.79], [3.695, 9.646, 11.477], [3.108, 4.162, 14.597]]}, "structure_after_r2SCAN": {"cell_angstrom": [10.5, 10.5, 30.0], "elements": "Si O Si O O Si Si O Si O O O O Si O Si O O O O Si O Si O O Si Si Si O O O O Si O O Si O O O Si O O O Si O Si O O O O O O O Si Si O O O O O O O Si Si Si O Si O O Si O O O Hf O O O Hf Hf O Hf O O O O O O O O O O Hf O O O Hf O O O Hf O O O O O Hf O O O Hf O Hf O Hf Hf O Hf O O O O O Hf Hf O Hf Hf O O O Hf O Hf Hf O O Hf O O O Hf O Hf Hf O O Sm O O O O O Te O Sm O Te O O O O Sm Te Sm O Te", "tags": "0000110001101111111110100001111010101101010011010100110011100000000011001221112122121221222111111121221122212212212212111222111122122112212221111111111111111111111111", "positions_angstrom": [[4.75, 7.036, 8.832], [2.42, 5.132, 6.086], [0.911, 1.338, 6.351], [9.968, 1.146, 5.582], [5.006, 0.962, 15.733], [7.127, 5.499, 9.485], [4.015, 5.354, 6.463], [6.361, 6.863, 9.042], [9.177, 10.267, 6.015], [10.076, 7.564, 9.819], [2.129, 1.047, 10.546], [8.077, 5.046, 8.184], [2.436, 7.146, 11.983], [0.696, 1.032, 11.248], [6.168, 4.592, 10.338], [9.767, 6.262, 10.708], [2.622, 4.722, 10.683], [10.159, 6.519, 12.248], [4.381, 0.659, 9.265], [1.892, 8.784, 9.91], [1.602, 4.897, 9.46], [4.184, 5.686, 8.072], [3.033, 8.282, 10.975], [8.884, 2.545, 8.296], [4.571, 6.675, 5.675], [6.017, 2.934, 6.438], [1.333, 4.062, 6.679], [3.667, 0.638, 10.709], [0.105, 6.067, 14.854], [8.426, 4.995, 16.426], [6.345, 0.48, 12.879], [9.097, 10.41, 7.655], [9.688, 5.793, 13.621], [2.568, 8.235, 5.694], [6.998, 2.828, 12.033], [8.727, 3.839, 7.323], [9.183, 4.263, 13.132], [6.774, 1.089, 10.154], [7.56, 3.459, 6.234], [8.963, 7.882, 17.772], [10.188, 4.301, 6.686], [1.899, 4.757, 13.212], [1.618, 2.688, 5.845], [0.97, 7.788, 9.047], [1.779, 6.403, 8.926], [6.174, 1.491, 11.644], [4.386, 8.223, 7.771], [8.831, 1.589, 13.009], [6.209, 0.022, 7.69], [9.964, 0.819, 10.12], [0.701, 8.116, 7.512], [10.209, 9.089, 5.494], [0.066, 4.95, 10.096], [2.813, 5.539, 12.078], [6.171, 10.5, 6.06], [0.667, 1.459, 7.95], [8.199, 5.94, 10.697], [4.272, 5.278, 12.688], [4.186, 7.409, 10.265], [5.818, 1.536, 5.599], [7.659, 10.104, 5.484], [1.819, 3.884, 8.201], [4.148, 8.184, 6.149], [5.887, 1.155, 8.8], [1.2, 8.951, 6.208], [4.926, 4.071, 6.046], [9.696, 1.158, 8.541], [5.078, 9.391, 5.559], [6.13, 6.019, 15.552], [7.711, 6.194, 15.64], [1.77, 10.483, 6.22], [5.759, 2.565, 8.009], [3.61, 9.979, 19.045], [4.255, 2.816, 24.057], [0.254, 9.819, 22.469], [3.368, 6.095, 15.09], [4.169, 3.119, 19.258], [3.004, 1.402, 19.465], [6.921, 8.066, 22.955], [0.509, 10.571, 12.529], [4.257, 6.314, 24.056], [3.112, 1.066, 24.479], [8.17, 1.093, 15.479], [5.554, 8.064, 24.427], [9.413, 4.37, 20.045], [0.257, 6.318, 22.469], [5.505, 9.818, 22.471], [1.207, 5.898, 18.624], [0.302, 4.565, 24.424], [8.031, 2.816, 22.666], [8.033, 6.316, 22.664], [2.867, 4.765, 19.191], [5.214, 7.899, 18.986], [9.012, 6.602, 18.799], [6.648, 4.515, 20.826], [5.173, 6.78, 17.161], [5.996, 10.577, 18.261], [2.393, 0.967, 17.411], [8.361, 4.566, 24.477], [8.204, 4.495, 18.345], [5.502, 2.817, 22.47], [3.113, 8.067, 24.478], [9.592, 1.169, 19.778], [6.874, 8.224, 20.869], [0.252, 2.815, 22.466], [9.506, 2.815, 24.054], [3.11, 4.566, 24.482], [1.459, 4.593, 20.84], [5.552, 4.565, 24.426], [9.509, 9.815, 24.057], [1.596, 1.263, 20.83], [9.506, 6.315, 24.054], [0.305, 1.067, 24.426], [0.14, 2.748, 20.29], [1.67, 4.566, 22.953], [2.783, 9.817, 22.667], [4.357, 10.123, 17.022], [5.505, 6.315, 22.469], [10.482, 8.162, 17.188], [4.995, 8.513, 16.259], [6.985, 0.869, 20.767], [8.363, 1.068, 24.481], [4.257, 9.816, 24.056], [6.92, 1.066, 22.956], [4.018, 5.779, 20.334], [5.501, 9.814, 20.046], [5.849, 6.411, 20.266], [1.563, 2.947, 18.8], [2.78, 2.817, 22.668], [2.784, 6.315, 22.667], [5.9, 2.646, 20.292], [5.553, 1.068, 24.428], [1.669, 1.065, 22.952], [0.077, 6.139, 20.217], [0.318, 8.061, 20.505], [8.032, 9.816, 22.673], [1.671, 8.066, 22.953], [3.557, 5.761, 17.604], [8.362, 8.063, 24.481], [0.304, 8.067, 24.425], [6.919, 4.566, 22.953], [0.466, 1.911, 14.821], [6.427, 1.575, 14.561], [0.837, 2.409, 16.815], [8.015, 7.578, 16.488], [10.446, 0.395, 16.926], [9.219, 9.649, 20.658], [4.542, 1.08, 20.674], [6.478, 5.682, 18.416], [9.64, 2.973, 17.651], [2.374, 8.932, 16.668], [5.998, 3.429, 14.342], [1.14, 9.718, 17.84], [1.856, 3.997, 16.039], [1.578, 6.541, 16.438], [4.551, 1.716, 11.553], [9.116, 2.994, 11.716], [7.079, 2.849, 18.645], [8.55, 9.247, 18.513], [0.497, 2.574, 11.759], [8.154, 6.308, 14.04], [8.192, 0.992, 17.819], [9.885, 0.527, 14.217], [6.415, 4.919, 12.708], [3.679, 9.677, 11.478], [3.205, 4.328, 14.598]]}, "notes_on_the_results": {"known_limit": "Where our DFT code holds a lanthanide's 4f shell in the core, it uses pslibrary's PAW files with an added f projector. That projector was set by agreement with VASP, so a repeat in VASP isn't wholly independent. "}, "run_times": ["melt and quench of 2 cells with the learned potential PET-MAD, 64 runs (166 atoms): 2,149 to 7,914 s each on 4 vCPUs (AMD EPYC, Intel Xeon).", "r²SCAN relaxation in our DFT code, 128 runs (166 atoms): 129 to 959 s each on 16 vCPUs (AMD EPYC, Intel Xeon).", "HSE06 single point in our DFT code, 4 runs (166 atoms): 522 to 1,186 s each on 16 vCPUs (AMD EPYC, Intel Xeon)."]}